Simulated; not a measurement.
{"formula": "DyPdBi", "space_group": "F-43m", "property": "self-trapping of a carrier as a small polaron", "of": {"carrier": "hole"}, "method": {"name": "r²SCAN supercell at one k-point, searched from several distortions in PBEsol, with the carrier's self-interaction avoided by taking its energy from an orbital of the distorted, neutral cell and its forces from a run with a twentieth of it", "program": "VASP 6.6.1, with our DFT code for the permittivities", "known_error": "In 34 cases in oxides and halides, of which only three were free holes, it agreed with measurement on whether a carrier traps itself."}, "notes": ["The values leave out spin–orbit coupling.", "The remaining notes are on the crystal's structure and ground state.", "Dy is calculated as trivalent, with its 4f electrons held in the core, so their moment and levels are left out. Its PAW file is pslibrary's, regenerated with an added f projector that was set by agreement with VASP.", "Without spin–orbit coupling, the gap in r²SCAN of a compound of Pb, Bi or Po can be far wider than the real one, as it is in PbTe and Bi₂Te₃.", "The ground state's values with spin–orbit coupling are our DFT code's without it, plus the changes that VASP finds in r²SCAN, since our DFT code can't add it with our PAW files that hold 4f electrons in the core."], "values": {"trapping_energy_eV": 0.0}, "structure": {"cell": {"a": 6.668}, "sites": [["Dy", "4a", 0, 0, 0], ["Pd", "4c", 0.25, 0.25, 0.25], ["Bi", "4b", 0.5, 0.5, 0.5]], "relaxed_in": "r²SCAN", "starting_structure": "a calculated one from the Materials Project"}, "ground_state": {"method": "r²SCAN", "program": "our DFT code", "energy_above_hull_meV_per_atom": 0, "magnetic_order_without_4f_moments": "none"}, "notes_on_the_results": {"notes": ["The supercell has 48 atoms, and its images lie 11.5 Å apart. In that cell, at one mean-value k-point, away from Γ, VASP relaxed three starting distortions with PBEsol, in which none bound the hole, and then the likeliest of them with r²SCAN. In r²SCAN, at that k-point, the undistorted cell's highest filled orbital is 40% on Dy, 32% on Bi and 27% on Pd, counting only what lies within spheres about the atoms.", "No self-trapped hole was found. From the likeliest starting structure it spread too far to count as localised in both functionals, even when the forces that it exerts on the atoms were artificially increased. So the trapping energy is given as 0. A large polaron, wider than the cell, isn't ruled out.", "A starting distortion around a single atom was calculated for Dy, Bi and Pd. Much of the valence-band top lies on Pd. The 4f shell of Dy is frozen, so the hole can't go into it here. If it does in the real crystal, it is trapped more deeply."]}, "run_times": {"this_property": ["Our DFT code, r²SCAN single point, 2 runs (3 atoms): 4 s (5×5×5 k-mesh) and 13 s (14×14×14 k-mesh) on 4 vCPUs (AMD EPYC).", "Our DFT code, r²SCAN DFPT permittivity and Born charges with their ground state (3 atoms, 5×5×5 k-mesh): 43 s on 4 vCPUs (AMD EPYC).", "Our DFT code, r²SCAN DFPT Γ-point phonons with their ground state (3 atoms, 5×5×5 k-mesh): 58 s on 4 vCPUs (AMD EPYC)."]}}